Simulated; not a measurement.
{"pair": "In–Ir", "atomic_numbers": [49, 77], "series": ["Short-range repulsion between In and another atom", "Short-range repulsion between Ir and another atom"], "about": "The energy of two neutral atoms as they're pushed together, over that of the separate atoms in the same method. It sets how an ion scatters and slows in plasma etching, sputtering and implantation. Each value is that of the lowest electronic state found with the nuclei at rest. A real collision can be too fast to stay in that state, and can eject electrons, and in a solid the neighbours change the last few eV.", "method": "All-electron calculations in PySCF, spin-unrestricted, with scalar relativity (spin-free X2C), Gaussian nuclei, density fitting and no spin–orbit coupling. The basis is Dyall's uncontracted all-electron triple-zeta one, to which we added even-tempered diffuse functions, and d and f functions in its gaps. It has no counterpoise correction. Of the functionals, r²SCAN is the main one, and only ωB97M-V has a term for dispersion.", "search": "At each distance r²SCAN searched the spins and the numbers of filled σ, π, δ and φ orbitals, in the like double-zeta basis, with real orbitals and the symmetry C2v. It moved one electron at a time, tried the neighbouring distances' configurations and orbitals, and tried opposite spins on the two atoms. The other methods ranked up to twelve of its configurations within 2 eV of its lowest, in that basis. Its own lowest few and each of theirs were then run in the triple-zeta basis, where each method gives its lowest. They all start from r²SCAN's orbitals, so they can miss a state that it puts higher or lacks, as where Hartree–Fock would part the two spins further, or slide into another of the same symmetry. No solution's stability was tested, so one may be a saddle point, and too high. For each free atom, up to eight within 2 eV were run in every method. A d-block atom was also run from every high-spin filling of its s and d orbitals, and of their hybrids. Under about 100 eV, Hartree–Fock then made a like search of its own for the pair, and gives the lower of its two results. MP2 and CCSD(T) weren't run on that search's states.", "correlated_methods": "CCSD(T) is unrestricted MP2 in the triple-zeta basis, plus the difference between CCSD(T) and MP2 in the double-zeta one, without its highest empty orbitals. For the pair it's the lowest over the configurations that are lowest in r²SCAN, ωB97M-V or MP2. A run with an amplitude over 0.6 has broken down, and isn't counted, for the pair or for an atom. CCSD(T) also needs the same Hartree–Fock determinant in both bases. So under 100 eV it isn't given where a jump in the difference between their MP2 correlation energies suggests otherwise, as at about 0.2% of points. MP2 and CCSD(T) correlate the outer 22 of the 126 electrons, and are given only at distances where a gap still lies between those and the rest. In MP2 tests of four heavy pairs that freeze shallow shells, that raised the repulsion by up to 4% at 20 to 110 eV, and by up to 16% at a few eV.", "formulas": "ZBL, Kr–C and Molière aren't calculations of this pair. They're the general screened Coulomb formulas that simulators of sputtering and implantation use, with the last two on Firsov's screening length, as in SDTrimSP's manual (Mutzke et al., report IPP 2019-02).", "numerical_checks": "A sample of 89 pairs was searched again, about twice as widely. Atoms with open d shells are the hardest to search, and there is one such atom in 39 of those pairs, and two in 14. Of the sample's 1845 distances, the second search was over 0.05 eV lower at 5 (at worst by 0.08 eV, for Mg–La at 2.2 Å, or 4% of its energy of 2.11 eV), and the first at 4 (at worst by 0.12 eV, for Br–Zr at 2 Å, or 7.1% of its energy of -1.67 eV). At 24 test geometries of 12 pairs, a much finer grid, exact integrals on the same density, and dropping fewer nearly dependent functions each moved r²SCAN's repulsion by at most 0.004 eV, and at most 0.7%.", "lab_check": "This sort of pair hasn't been checked against measurements, which we have only for pairs of noble gases. Pairs of noble gases missed our check against 26 curves of 14 pairs, which were fitted to the scattering of fast beams between 1954 and 1974, and mostly come from one review (Leonas, Sov. Phys. Usp. 15, 266 (1973)). At the middles of those curves, from 0.4 to 78 eV, r²SCAN's closest approach is off by a mean 5.4% (the mark was 5%, the signed mean is +3.7% and the worst 13%), CCSD(T)'s by 5.4% and the ZBL formula's by 9.7%. In its changes between pairs, of a mean 0.61 Å, r²SCAN is off by 21% (the mark was a third), with the right sign in 219 of the 222 over 0.1 Å.", "doubts": ["All the methods lack spin–orbit coupling, which is strong in Ir. In rough tests of six pairs with W, Pt, Pb or Bi (smeared r²SCAN without spin, in the double-zeta basis), it raised the repulsion by 8 to 48% at 2 to 5 eV, and moved it by up to 5% near 35 eV, and by at most 0.6% over 200 eV. So the last few eV are probably too low, and the free atom's spin needn't be the real one's."], "free_atoms_in_r²SCAN": {"In": {"spin": 1, "highest_filled_level_eV": -3.06}, "Ir": {"spin": 3, "highest_filled_level_eV": -5.71}}, "energies_eV": [{"distance_Å": 0.4, "r²SCAN": 8293.2, "LDA": 8271.2, "PBE0": 8287.7, "ωB97M-V": 8292.5, "Hartree–Fock": 8303.1, "ZBL": 9103.7, "Kr–C": 7935.4, "Molière": 9610.9}, {"distance_Å": 0.45, "r²SCAN": 5752.0, "LDA": 5735.1, "PBE0": 5748.3, "ωB97M-V": 5752.1, "Hartree–Fock": 5759.3, "ZBL": 6413.3, "Kr–C": 5519.8, "Molière": 6945.7}, {"distance_Å": 0.5, "r²SCAN": 4117.5, "LDA": 4103.5, "PBE0": 4114.9, "ωB97M-V": 4118.0, "Hartree–Fock": 4124.5, "ZBL": 4622.0, "Kr–C": 3926.9, "Molière": 5095.1}, {"distance_Å": 0.6, "r²SCAN": 2261.6, "LDA": 2250.5, "PBE0": 2259.7, "ωB97M-V": 2262.0, "Hartree–Fock": 2268.8, "ZBL": 2530.6, "Kr–C": 2096.0, "Molière": 2830.9}, {"distance_Å": 0.7, "r²SCAN": 1295.9, "LDA": 1287.1, "PBE0": 1294.7, "ωB97M-V": 1296.5, "Hartree–Fock": 1303.0, "ZBL": 1460.8, "Kr–C": 1179.7, "Molière": 1620.7}, {"distance_Å": 0.8, "r²SCAN": 760.2, "LDA": 753.4, "PBE0": 759.4, "ωB97M-V": 760.7, "Hartree–Fock": 765.9, "ZBL": 877.3, "Kr–C": 689.4, "Molière": 947.8}, {"distance_Å": 0.9, "r²SCAN": 462.7, "LDA": 457.3, "PBE0": 462.2, "ωB97M-V": 463.1, "Hartree–Fock": 467.5, "MP2": 465.1, "CCSD(T)": 465.8, "ZBL": 543.8, "Kr–C": 413.9, "Molière": 563.1}, {"distance_Å": 1.0, "r²SCAN": 291.8, "LDA": 287.0, "PBE0": 291.4, "ωB97M-V": 292.2, "Hartree–Fock": 296.7, "MP2": 293.5, "CCSD(T)": 294.3, "ZBL": 346.3, "Kr–C": 253.4, "Molière": 338.8}, {"distance_Å": 1.1, "r²SCAN": 187.3, "LDA": 183.0, "PBE0": 187.2, "ωB97M-V": 187.9, "Hartree–Fock": 193.0, "MP2": 188.2, "CCSD(T)": 189.3, "ZBL": 225.7, "Kr–C": 157.4, "Molière": 205.9}, {"distance_Å": 1.2, "r²SCAN": 120.7, "LDA": 116.9, "PBE0": 120.8, "ωB97M-V": 121.4, "Hartree–Fock": 126.7, "MP2": 120.9, "CCSD(T)": 122.3, "ZBL": 150.3, "Kr–C": 98.87, "Molière": 126.1}, {"distance_Å": 1.3, "r²SCAN": 77.66, "LDA": 74.32, "PBE0": 77.93, "ωB97M-V": 78.5, "Hartree–Fock": 83.55, "MP2": 77.59, "CCSD(T)": 78.95, "ZBL": 102.0, "Kr–C": 62.66, "Molière": 77.84}, {"distance_Å": 1.4, "r²SCAN": 49.72, "LDA": 46.79, "PBE0": 50.1, "ωB97M-V": 50.63, "Hartree–Fock": 55.44, "MP2": 49.43, "CCSD(T)": 50.73, "ZBL": 70.43, "Kr–C": 39.99, "Molière": 48.32}, {"distance_Å": 1.5, "r²SCAN": 31.52, "LDA": 28.91, "PBE0": 31.94, "ωB97M-V": 32.43, "Hartree–Fock": 36.82, "MP2": 30.81, "CCSD(T)": 32.26, "ZBL": 49.41, "Kr–C": 25.67, "Molière": 30.15}, {"distance_Å": 1.6, "r²SCAN": 19.63, "LDA": 17.25, "PBE0": 20.01, "ωB97M-V": 20.41, "Hartree–Fock": 24.25, "MP2": 18.53, "CCSD(T)": 20.02, "ZBL": 35.15, "Kr–C": 16.56, "Molière": 18.89}, {"distance_Å": 1.8, "r²SCAN": 6.241, "LDA": 4.568, "PBE0": 6.574, "ωB97M-V": 6.926, "Hartree–Fock": 9.96, "MP2": 5.481, "CCSD(T)": 6.735, "ZBL": 18.44, "Kr–C": 6.971, "Molière": 7.504}, {"distance_Å": 2.0, "r²SCAN": 0.248, "LDA": -1.197, "PBE0": 0.529, "ωB97M-V": 0.818, "Hartree–Fock": 3.604, "MP2": -0.108, "CCSD(T)": 0.626, "ZBL": 10.05, "Kr–C": 2.973, "Molière": 3.018}, {"distance_Å": 2.2, "r²SCAN": -2.008, "LDA": -3.3, "PBE0": -1.762, "ωB97M-V": -1.497, "Hartree–Fock": 0.911, "MP2": -2.353, "CCSD(T)": -1.692, "ZBL": 5.636, "Kr–C": 1.281, "Molière": 1.226}, {"distance_Å": 2.4, "r²SCAN": -2.862, "LDA": -3.852, "PBE0": -2.573, "ωB97M-V": -2.273, "Hartree–Fock": -0.393, "MP2": -2.511, "CCSD(T)": -2.467, "ZBL": 3.229, "Kr–C": 0.557, "Molière": 0.502}], "closest_approach": {"about": "The turning point of a head-on collision with that energy in the centre-of-mass frame, by interpolating each method's energies.", "values": [{"energy_eV": 1, "distance_Å": {"r²SCAN": 1.961, "LDA": 1.901, "PBE0": 1.975, "ωB97M-V": 1.99, "Hartree–Fock": 2.191, "MP2": 1.943, "CCSD(T)": 1.98, "ZBL": 2.839, "Kr–C": 2.259, "Molière": 2.245}, "formulas'_errors_in_%_of_r²SCAN's_distance": {"ZBL": 44.8, "Kr–C": 15.2, "Molière": 14.5}, "of_the_methods_but_Hartree–Fock": {"spread_in_%_of_r²SCAN's_distance": 4.5, "against_ZBL": "all stop the atoms closer together"}}, {"energy_eV": 3, "distance_Å": {"r²SCAN": 1.886, "LDA": 1.84, "PBE0": 1.895, "ωB97M-V": 1.906, "Hartree–Fock": 2.033, "MP2": 1.868, "CCSD(T)": 1.9, "ZBL": 2.427, "Kr–C": 1.998, "Molière": 2.001}, "formulas'_errors_in_%_of_r²SCAN's_distance": {"ZBL": 28.7, "Kr–C": 5.9, "Molière": 6.1}, "of_the_methods_but_Hartree–Fock": {"spread_in_%_of_r²SCAN's_distance": 3.5, "against_ZBL": "all stop the atoms closer together"}}, {"energy_eV": 10, "distance_Å": {"r²SCAN": 1.726, "LDA": 1.694, "PBE0": 1.732, "ωB97M-V": 1.738, "Hartree–Fock": 1.799, "MP2": 1.71, "CCSD(T)": 1.734, "ZBL": 2.002, "Kr–C": 1.716, "Molière": 1.737}, "formulas'_errors_in_%_of_r²SCAN's_distance": {"ZBL": 16.0, "Kr–C": -0.5, "Molière": 0.7}, "of_the_methods_but_Hartree–Fock": {"spread_in_%_of_r²SCAN's_distance": 2.6, "against_ZBL": "all stop the atoms closer together"}}, {"energy_eV": 30, "distance_Å": {"r²SCAN": 1.511, "LDA": 1.492, "PBE0": 1.514, "ωB97M-V": 1.517, "Hartree–Fock": 1.55, "MP2": 1.505, "CCSD(T)": 1.516, "ZBL": 1.648, "Kr–C": 1.465, "Molière": 1.501}, "formulas'_errors_in_%_of_r²SCAN's_distance": {"ZBL": 9.1, "Kr–C": -3.0, "Molière": -0.6}, "of_the_methods_but_Hartree–Fock": {"spread_in_%_of_r²SCAN's_distance": 1.6, "against_ZBL": "all stop the atoms closer together"}}, {"energy_eV": 100, "distance_Å": {"r²SCAN": 1.243, "LDA": 1.235, "PBE0": 1.243, "ωB97M-V": 1.245, "Hartree–Fock": 1.257, "MP2": 1.243, "CCSD(T)": 1.246, "ZBL": 1.305, "Kr–C": 1.198, "Molière": 1.248}, "formulas'_errors_in_%_of_r²SCAN's_distance": {"ZBL": 5.0, "Kr–C": -3.6, "Molière": 0.4}, "of_the_methods_but_Hartree–Fock": {"spread_in_%_of_r²SCAN's_distance": 0.9, "against_ZBL": "all stop the atoms closer together"}}, {"energy_eV": 300, "distance_Å": {"r²SCAN": 0.994, "LDA": 0.99, "PBE0": 0.994, "ωB97M-V": 0.994, "Hartree–Fock": 0.998, "MP2": 0.995, "CCSD(T)": 0.996, "ZBL": 1.033, "Kr–C": 0.965, "Molière": 1.024}, "formulas'_errors_in_%_of_r²SCAN's_distance": {"ZBL": 3.9, "Kr–C": -2.9, "Molière": 3.1}, "of_the_methods_but_Hartree–Fock": {"spread_in_%_of_r²SCAN's_distance": 0.5, "against_ZBL": "all stop the atoms closer together"}}, {"energy_eV": 1000, "distance_Å": {"r²SCAN": 0.748, "LDA": 0.746, "PBE0": 0.748, "ωB97M-V": 0.748, "Hartree–Fock": 0.749, "ZBL": 0.774, "Kr–C": 0.73, "Molière": 0.79}, "formulas'_errors_in_%_of_r²SCAN's_distance": {"ZBL": 3.4, "Kr–C": -2.4, "Molière": 5.6}, "of_the_methods_but_Hartree–Fock": {"spread_in_%_of_r²SCAN's_distance": 0.2, "against_ZBL": "all stop the atoms closer together"}}, {"energy_eV": 3000, "distance_Å": {"r²SCAN": 0.551, "LDA": 0.551, "PBE0": 0.551, "ωB97M-V": 0.551, "Hartree–Fock": 0.552, "ZBL": 0.571, "Kr–C": 0.542, "Molière": 0.59}, "formulas'_errors_in_%_of_r²SCAN's_distance": {"ZBL": 3.5, "Kr–C": -1.8, "Molière": 7.0}, "of_the_methods_but_Hartree–Fock": {"spread_in_%_of_r²SCAN's_distance": 0.1, "against_ZBL": "all stop the atoms closer together"}}]}, "momentum_transfer_cross_section": {"about": "The classical scattering integral of 1 − cos θ over the impact area, at that energy in the centre-of-mass frame, by our own quadrature. A calculated curve counts only where it's positive, so the pair's attraction is left out. The nuclear stopping is the energy that the moving atom loses to one at rest, integrated over the impact area, and so is that area times half its loss in a head-on collision. It's for the elements' mean masses, and leaves out electronic stopping.", "values": [{"energy_eV": 100, "area_Å²": {"r²SCAN": 5.53, "LDA": 5.44, "PBE0": 5.53, "ωB97M-V": 5.55, "Hartree–Fock": 5.67, "MP2": 5.52, "CCSD(T)": 5.56, "ZBL": 6.14, "Kr–C": 5.08, "Molière": 5.45}, "formulas'_errors_in_%_of_r²SCAN's_area": {"ZBL": 11.1, "Kr–C": -8.1, "Molière": -1.4}, "nuclear_stopping": {"In on Ir": {"energy_in_the_laboratory_eV": 160, "eV_Å²": {"r²SCAN": 413.0, "ZBL": 459.0}}, "Ir on In": {"energy_in_the_laboratory_eV": 267, "eV_Å²": {"r²SCAN": 692.0, "ZBL": 768.0}}}}, {"energy_eV": 300, "area_Å²": {"r²SCAN": 3.64, "LDA": 3.61, "PBE0": 3.64, "ωB97M-V": 3.64, "Hartree–Fock": 3.67, "MP2": 3.65, "CCSD(T)": 3.65, "ZBL": 3.91, "Kr–C": 3.38, "Molière": 3.75}, "formulas'_errors_in_%_of_r²SCAN's_area": {"ZBL": 7.4, "Kr–C": -7.0, "Molière": 3.2}, "nuclear_stopping": {"In on Ir": {"energy_in_the_laboratory_eV": 479, "eV_Å²": {"r²SCAN": 816.0, "ZBL": 877.0}}, "Ir on In": {"energy_in_the_laboratory_eV": 802, "eV_Å²": {"r²SCAN": 1370.0, "ZBL": 1470.0}}}}, {"energy_eV": 1000, "area_Å²": {"r²SCAN": 2.1, "LDA": 2.1, "PBE0": 2.1, "ωB97M-V": 2.1, "Hartree–Fock": 2.11, "ZBL": 2.25, "Kr–C": 2.0, "Molière": 2.31}, "formulas'_errors_in_%_of_r²SCAN's_area": {"ZBL": 7.1, "Kr–C": -4.9, "Molière": 9.9}, "nuclear_stopping": {"In on Ir": {"energy_in_the_laboratory_eV": 1597, "eV_Å²": {"r²SCAN": 1570.0, "ZBL": 1690.0}}, "Ir on In": {"energy_in_the_laboratory_eV": 2674, "eV_Å²": {"r²SCAN": 2640.0, "ZBL": 2820.0}}}}, {"energy_eV": 3000, "area_Å²": {"r²SCAN": 1.19, "LDA": 1.19, "PBE0": 1.19, "ωB97M-V": 1.19, "Hartree–Fock": 1.19, "ZBL": 1.27, "Kr–C": 1.14, "Molière": 1.35}, "formulas'_errors_in_%_of_r²SCAN's_area": {"ZBL": 6.5, "Kr–C": -4.3, "Molière": 13.4}, "nuclear_stopping": {"In on Ir": {"energy_in_the_laboratory_eV": 4792, "eV_Å²": {"r²SCAN": 2670.0, "ZBL": 2850.0}}, "Ir on In": {"energy_in_the_laboratory_eV": 8022, "eV_Å²": {"r²SCAN": 4480.0, "ZBL": 4770.0}}}}]}, "electronic_states": {"about": "In r²SCAN. The screening is the energy as a share of the bare nuclei's repulsion. The spin is the excess of electrons with one spin over those with the other, or 2S. Where S² is well over S(S + 1), the determinant mixes several spin states, and its spin needn't be the true ground state's. Other methods' spins are given where their lowest configuration's differs. A dipole is positive if the second atom's end is. The next configuration's energy is over the lowest's, and is given only where one that was run lies within 1 eV. It has to differ in its numbers of σ, π, δ or φ electrons, or of doubly filled orbitals.", "values": [{"distance_Å": 0.4, "screening": 0.0611, "electrons": "44 σ, 50 π, 24 δ, 8 φ", "spin": 2, "S²": 2.01, "highest_filled_level_eV": -4.82, "dipole_D": 1.14, "next_configuration_eV": 0.11, "starts_tried": 16}, {"distance_Å": 0.45, "screening": 0.0476, "electrons": "44 σ, 52 π, 24 δ, 6 φ", "spin": 0, "S²": 1.12, "highest_filled_level_eV": -5.49, "dipole_D": 0.81, "spin_in_other_methods": {"PBE0": 2, "ωB97M-V": 2, "Hartree–Fock": 2}, "next_configuration_eV": 0.29, "starts_tried": 19}, {"distance_Å": 0.5, "screening": 0.0379, "electrons": "44 σ, 52 π, 24 δ, 6 φ", "spin": 2, "S²": 3.01, "highest_filled_level_eV": -4.13, "dipole_D": 1.89, "next_configuration_eV": 0.21, "starts_tried": 18}, {"distance_Å": 0.6, "screening": 0.025, "electrons": "46 σ, 52 π, 24 δ, 4 φ", "spin": 0, "S²": 0.0, "highest_filled_level_eV": -6.31, "dipole_D": 0.53, "starts_tried": 8}, {"distance_Å": 0.7, "screening": 0.0167, "electrons": "46 σ, 52 π, 24 δ, 4 φ", "spin": 0, "S²": 0.0, "highest_filled_level_eV": -6.06, "dipole_D": -0.29, "starts_tried": 6}, {"distance_Å": 0.8, "screening": 0.0112, "electrons": "46 σ, 52 π, 24 δ, 4 φ", "spin": 0, "S²": 0.0, "highest_filled_level_eV": -6.18, "dipole_D": -0.01, "starts_tried": 5}, {"distance_Å": 0.9, "screening": 0.00767, "electrons": "46 σ, 52 π, 24 δ, 4 φ", "spin": 0, "S²": 0.0, "highest_filled_level_eV": -6.41, "dipole_D": 0.96, "starts_tried": 10}, {"distance_Å": 1.0, "screening": 0.00537, "electrons": "46 σ, 52 π, 24 δ, 4 φ", "spin": 0, "S²": 0.0, "highest_filled_level_eV": -6.2, "dipole_D": 1.92, "starts_tried": 11}, {"distance_Å": 1.1, "screening": 0.00379, "electrons": "46 σ, 52 π, 24 δ, 4 φ", "spin": 0, "S²": 0.0, "highest_filled_level_eV": -5.67, "dipole_D": 1.82, "next_configuration_eV": 0.81, "starts_tried": 11}, {"distance_Å": 1.2, "screening": 0.00267, "electrons": "46 σ, 52 π, 24 δ, 4 φ", "spin": 0, "S²": 0.0, "highest_filled_level_eV": -5.28, "dipole_D": 1.37, "starts_tried": 10}, {"distance_Å": 1.3, "screening": 0.00186, "electrons": "46 σ, 52 π, 24 δ, 4 φ", "spin": 0, "S²": 0.0, "highest_filled_level_eV": -5.07, "dipole_D": 0.96, "starts_tried": 11}, {"distance_Å": 1.4, "screening": 0.00128, "electrons": "46 σ, 52 π, 24 δ, 4 φ", "spin": 0, "S²": 0.0, "highest_filled_level_eV": -4.93, "dipole_D": 0.47, "starts_tried": 14}, {"distance_Å": 1.5, "screening": 0.00087, "electrons": "46 σ, 52 π, 24 δ, 4 φ", "spin": 0, "S²": 0.0, "highest_filled_level_eV": -4.8, "dipole_D": -0.19, "next_configuration_eV": 0.85, "starts_tried": 14}, {"distance_Å": 1.6, "screening": 0.000578, "electrons": "46 σ, 52 π, 24 δ, 4 φ", "spin": 0, "S²": 0.0, "highest_filled_level_eV": -4.63, "dipole_D": -0.87, "spin_in_other_methods": {"Hartree–Fock": 2}, "next_configuration_eV": 0.41, "starts_tried": 17}, {"distance_Å": 1.8, "screening": 0.000207, "electrons": "47 σ, 52 π, 23 δ, 4 φ", "spin": 2, "S²": 2.02, "highest_filled_level_eV": -4.9, "dipole_D": -0.86, "spin_in_other_methods": {"MP2": 0}, "next_configuration_eV": 0.35, "starts_tried": 18}, {"distance_Å": 2.0, "screening": 9.15e-06, "electrons": "47 σ, 52 π, 23 δ, 4 φ", "spin": 2, "S²": 2.03, "highest_filled_level_eV": -4.69, "dipole_D": -0.95, "next_configuration_eV": 0.63, "starts_tried": 17}, {"distance_Å": 2.2, "screening": -8.13e-05, "electrons": "47 σ, 52 π, 23 δ, 4 φ", "spin": 2, "S²": 2.04, "highest_filled_level_eV": -4.52, "dipole_D": -0.39, "next_configuration_eV": 0.71, "starts_tried": 18}, {"distance_Å": 2.4, "screening": -0.000126, "electrons": "47 σ, 52 π, 23 δ, 4 φ", "spin": 2, "S²": 2.02, "highest_filled_level_eV": -4.8, "dipole_D": -0.17, "next_configuration_eV": 0.39, "starts_tried": 16}]}, "convergence_with_the_basis": [{"distance_Å": 0.6, "r²SCAN_eV": {"double_zeta": 2288.6, "triple_zeta": 2261.6, "quadruple_zeta": 2253.4}, "triple_over_quadruple_in_%": 0.4}, {"distance_Å": 1.0, "r²SCAN_eV": {"double_zeta": 297.9, "triple_zeta": 291.8, "quadruple_zeta": 289.7}, "triple_over_quadruple_in_%": 0.7}, {"distance_Å": 1.5, "r²SCAN_eV": {"double_zeta": 32.32, "triple_zeta": 31.52, "quadruple_zeta": 31.35}, "triple_over_quadruple_in_%": 0.5}, {"distance_Å": 1.8, "r²SCAN_eV": {"double_zeta": 6.388, "triple_zeta": 6.241, "quadruple_zeta": 6.194}, "triple_over_quadruple_in_%": 0.8}], "against_VASP": {"about": "How close VASP's PAW files can come. These are other runs than those above: r²SCAN without spin and with Fermi smearing of 0.3 eV, for the pair and its atoms, so that both codes treat spin and occupations alike. The values are free energies. VASP had its PBE-made files, a cubic box of 11 Å and the stated cutoff. Its error is against PySCF with all electrons, and includes those of its frozen cores, its overlapping spheres, its cutoff and its box, and that of PySCF's basis. The box's reached 3.5% in tests with Cs, at 3 eV. VASP's error is given as a percentage only where the all-electron repulsion is over 3 eV. A null is a run that didn't converge or finish, as VASP's may not where its spheres overlap far.", "values": [{"distance_Å": 1.1, "all_electrons_eV": 186.9, "VASP_eV": {"In and Ir at 400 eV": 30.98, "In_d and Ir at 400 eV": 76.01, "In_sv_GW and Ir_sv_GW at 900 eV": 213.2}, "error_in_%": {"In and Ir at 400 eV": -83.4, "In_d and Ir at 400 eV": -59.3, "In_sv_GW and Ir_sv_GW at 900 eV": 14.1}}, {"distance_Å": 1.2, "all_electrons_eV": 120.3, "VASP_eV": {"In and Ir at 400 eV": 22.37, "In_d and Ir at 400 eV": 52.0, "In_sv_GW and Ir_sv_GW at 900 eV": 132.8}, "error_in_%": {"In and Ir at 400 eV": -81.4, "In_d and Ir at 400 eV": -56.8, "In_sv_GW and Ir_sv_GW at 900 eV": 10.4}}, {"distance_Å": 1.3, "all_electrons_eV": 77.27, "VASP_eV": {"In and Ir at 400 eV": 16.28, "In_d and Ir at 400 eV": 36.42, "In_sv_GW and Ir_sv_GW at 900 eV": 82.65}, "error_in_%": {"In and Ir at 400 eV": -78.9, "In_d and Ir at 400 eV": -52.9, "In_sv_GW and Ir_sv_GW at 900 eV": 7.0}}, {"distance_Å": 1.4, "all_electrons_eV": 49.34, "VASP_eV": {"In and Ir at 400 eV": 11.82, "In_d and Ir at 400 eV": 25.9, "In_sv_GW and Ir_sv_GW at 900 eV": 51.42}, "error_in_%": {"In and Ir at 400 eV": -76.1, "In_d and Ir at 400 eV": -47.5, "In_sv_GW and Ir_sv_GW at 900 eV": 4.2}}, {"distance_Å": 1.5, "all_electrons_eV": 31.11, "VASP_eV": {"In and Ir at 400 eV": 8.395, "In_d and Ir at 400 eV": 18.31, "In_sv_GW and Ir_sv_GW at 900 eV": 31.81}, "error_in_%": {"In and Ir at 400 eV": -73.0, "In_d and Ir at 400 eV": -41.1, "In_sv_GW and Ir_sv_GW at 900 eV": 2.3}}, {"distance_Å": 1.6, "all_electrons_eV": 19.09, "VASP_eV": {"In and Ir at 400 eV": 5.634, "In_d and Ir at 400 eV": 12.49, "In_sv_GW and Ir_sv_GW at 900 eV": 19.3}, "error_in_%": {"In and Ir at 400 eV": -70.5, "In_d and Ir at 400 eV": -34.6, "In_sv_GW and Ir_sv_GW at 900 eV": 1.1}}, {"distance_Å": 1.8, "all_electrons_eV": 5.7, "VASP_eV": {"In and Ir at 400 eV": 1.403, "In_d and Ir at 400 eV": 4.359, "In_sv_GW and Ir_sv_GW at 900 eV": 5.701}, "error_in_%": {"In and Ir at 400 eV": -75.4, "In_d and Ir at 400 eV": -23.5, "In_sv_GW and Ir_sv_GW at 900 eV": 0.0}}, {"distance_Å": 2.0, "all_electrons_eV": -0.129, "VASP_eV": {"In and Ir at 400 eV": -1.29, "In_d and Ir at 400 eV": -0.262, "In_sv_GW and Ir_sv_GW at 900 eV": -0.151}}, {"distance_Å": 2.2, "all_electrons_eV": -2.42, "VASP_eV": {"In and Ir at 400 eV": -2.672, "In_d and Ir at 400 eV": -2.406, "In_sv_GW and Ir_sv_GW at 900 eV": -2.435}}, {"distance_Å": 2.4, "all_electrons_eV": -3.131, "VASP_eV": {"In and Ir at 400 eV": -3.179, "In_d and Ir at 400 eV": -3.119, "In_sv_GW and Ir_sv_GW at 900 eV": -3.137}}]}, "run_times": ["a free atom's levels in PySCF, in r²SCAN and then Hartree–Fock, to choose its frozen core, 2 runs (1 atoms): 3 to 10 s each on 16 vCPUs (AMD EPYC).", "all-electron runs of a free atom in PySCF: a search of its configurations in r²SCAN, and then LDA, PBE0, ωB97M-V, Hartree–Fock, MP2 and CCSD(T), 2 runs (1 atoms): 30 to 340 s each on 16 vCPUs (AMD EPYC).", "all-electron runs of the pair at each distance in PySCF: a search of its configurations in r²SCAN, and then LDA, PBE0, ωB97M-V, Hartree–Fock, MP2 and CCSD(T) (2 atoms): 6,090 s on 32 vCPUs (AMD EPYC).", "a search of the pair's configurations, in all-electron Hartree–Fock in PySCF (2 atoms): 4,942 s on 32 vCPUs (AMD EPYC).", "all-electron runs of a free atom in PySCF, from each high-spin filling of its s and d orbitals: r²SCAN, LDA, PBE0, ωB97M-V, Hartree–Fock, MP2 and CCSD(T) (1 atoms): 779 s on 16 vCPUs (AMD EPYC).", "all-electron r²SCAN single points without spin in PySCF, of the pair and its atoms (2 atoms): 407 s on 16 vCPUs (AMD EPYC)."]}